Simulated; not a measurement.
{"material": "amorphous SiO₂/largely crystalline HfO₂ with an oxide layer of Ce", "family": "dipole layers between amorphous silica and largely crystalline hafnia", "design": {"dopant": "Ce", "codopant": null, "share": 50}, "added_cations_1e14_per_cm2": {"Ce": 7.26}, "method": "Learned potentials made this structure. NEP89 quenched the two films, and PET-MAD relaxed them, and then, with every mass set to 25 u, melted the middle of the stack at 5000 K, held it at 3200 K for 4.5 ps, cooled it to 1400 K in 9 ps and then to 100 K, and relaxed it. r²SCAN at 500 eV (PAW, Γ point, dipole correction) then relaxed it for up to 12 steps, towards 0.12 eV/Å. Atoms tagged 0 stayed where the potentials put them, and those tagged 2 moved as one body. The undoped stacks' and crystalline oxides' values were calculated beforehand in the DFT code, with the same PAW files. A threshold shift is the vacuum step of a blank, which is the same stack with a layer of HfO₂, less this stack's.", "check_against_measurements": "This method missed its check: for six elements, differences between mean shifts were 0.32 V off, where 0.25 was allowed and predicting no change gives 0.44. That supports a large change's direction, and not its size. The other quantities are unchecked. No measured shift was compared for Ce.", "limits": "There is no silicon channel, gate metal or fixed charge, and the layer was put at the interface by hand. The potentials have no explicit long-range electrostatics. PET-MAD's energies favour large dipoles more than r²SCAN's do, so it probably exaggerates differences between layers. The slab's free faces can set its gap. The melt's height is fixed by an assumed volume for each oxide, which the added thickness mostly repeats.", "note": "This is one small glass. Its step scatters from glass to glass by 0.6 to 1.2 V, depending on the layer, so only the mean of many is a prediction. A state's shares are as the DFT code divides it among the atoms, and another division would give other shares.", "zero_of_the_shifts": "The blank only adds HfO₂ to HfO₂, which should shift nothing, yet its vacuum step lies 0.26 ± 0.05 V from that of the stack with no layer, for an unknown cause. So the zero of these shifts is unsure by about that much, and those from the blank were mostly more negative than the measured ones.", "threshold_shift_of_all_cells_V": {"mean": -0.481, "standard_error": 0.057, "cells": 124, "mean_from_the_stack_with_no_layer": -0.22}, "r2SCAN": {"vacuum_step_hafnia_less_silica_eV": -2.227, "slab_gap_eV": 1.286, "highest_filled_state_shares": {"O": 0.92, "Si": 0.04, "Hf": 0.0, "Ce": 0.05}, "lowest_empty_state_shares": {"O": 0.04, "Si": 0.0, "Hf": 0.0, "Ce": 0.96}, "threshold_shift_V": 0.224, "largest_force_left_eV_per_angstrom": 0.114, "dopants": {"Ce": {"effective_coordination_number": 4.59, "oxygen_bond_angstrom": 2.207, "share_of_its_oxygens_on_Si": 0.58, "share_of_its_oxygens_on_Hf": 0.39}}, "Si_O_Si_bridges": 37, "oxygens_on_one_Si": 22, "O_O_bonds": 0}, "structure_from_the_learned_potentials": {"cell_angstrom": [10.5, 10.5, 30.0], "elements": "O O Si O Si Si Si O O O O Si O O O O O O O Si O Si O Si O Si Si O O Si O Si O O O O O Si O O Si O Si Si O O Si O O O O Si Si O O O Si O Si O O O O O O O O Si O Si Si O Hf O O Hf O Hf O O Hf O Hf O O O O O Hf Hf O O Hf O O O O Hf O O Hf O O O O O O O Hf Hf O O O O Hf O Hf O Hf Hf O O Hf Hf Hf O O Hf O O Hf O Hf O O O O Hf O Hf O O O O O O O Ce O Ce O O Ce O O Ce O Ce O O O Ce O O Ce Ce O O", "tags": "011100011011011010010101011011011011110001000101111110110001100010011101221111111222212112211211212112111122122121222221122211212222211122112121111111111111111111111111", "positions_angstrom": [[1.367, 3.552, 9.244], [10.429, 3.01, 11.436], [7.054, 4.648, 9.694], [0.48, 7.63, 11.655], [2.68, 0.043, 7.448], [1.785, 3.06, 7.747], [7.221, 2.867, 6.132], [4.619, 6.39, 12.442], [8.026, 0.916, 11.093], [1.906, 1.447, 7.68], [9.859, 0.776, 15.164], [4.275, 7.919, 12.439], [5.672, 4.278, 8.836], [7.741, 1.888, 16.632], [7.492, 8.79, 11.561], [3.459, 10.0, 8.794], [2.461, 2.467, 14.254], [0.466, 3.497, 6.822], [2.461, 7.602, 8.774], [8.156, 4.921, 16.03], [6.526, 1.433, 5.731], [2.6, 9.897, 13.243], [8.234, 2.994, 7.484], [7.092, 10.152, 10.745], [9.153, 5.465, 6.755], [7.109, 8.301, 13.09], [8.401, 0.307, 20.09], [6.089, 9.77, 6.965], [5.63, 0.238, 11.251], [5.321, 0.914, 12.708], [8.081, 5.749, 9.073], [0.543, 9.197, 11.212], [8.199, 3.234, 12.829], [5.876, 3.805, 6.345], [9.518, 4.21, 15.542], [7.959, 9.218, 14.134], [6.439, 5.151, 11.091], [1.334, 3.648, 10.852], [10.291, 7.312, 8.068], [7.688, 7.738, 7.543], [4.943, 3.433, 7.656], [1.053, 0.263, 17.065], [8.811, 6.591, 7.875], [9.366, 3.856, 6.602], [3.839, 0.305, 6.301], [3.889, 8.375, 10.92], [5.399, 0.698, 6.697], [1.428, 5.218, 11.218], [9.464, 5.412, 11.894], [7.19, 6.727, 13.447], [3.013, 8.344, 13.386], [0.441, 6.093, 12.185], [9.014, 3.866, 11.579], [5.242, 8.067, 8.755], [8.178, 3.576, 10.208], [6.756, 4.386, 15.39], [3.756, 8.474, 9.326], [8.5, 3.417, 5.213], [6.584, 8.789, 8.132], [6.564, 0.896, 13.748], [0.929, 5.908, 13.722], [1.533, 9.385, 7.152], [3.312, 3.668, 7.445], [7.314, 9.8, 9.181], [8.418, 9.209, 17.148], [0.505, 9.265, 9.545], [5.182, 1.82, 7.888], [0.54, 10.229, 15.576], [3.919, 0.332, 13.299], [3.329, 3.014, 13.006], [1.046, 8.33, 8.331], [1.854, 10.004, 11.815], [8.341, 9.526, 23.253], [4.843, 0.462, 24.78], [2.96, 1.198, 18.827], [1.345, 10.379, 19.246], [8.302, 6.832, 20.857], [6.116, 3.095, 17.073], [10.216, 3.704, 19.026], [4.817, 3.855, 21.17], [10.17, 2.607, 20.711], [10.088, 5.394, 22.971], [1.336, 4.275, 23.257], [3.091, 0.138, 22.968], [3.089, 5.385, 22.962], [3.244, 6.436, 19.051], [10.091, 0.143, 22.96], [4.721, 1.348, 20.682], [1.427, 5.306, 19.089], [6.591, 6.861, 24.353], [1.339, 0.46, 24.781], [1.322, 9.234, 21.088], [4.809, 10.426, 19.137], [1.336, 2.902, 24.731], [8.074, 6.513, 16.295], [6.292, 3.397, 19.147], [4.836, 2.904, 24.735], [8.299, 5.161, 19.482], [3.088, 2.86, 22.775], [5.836, 8.652, 18.811], [4.753, 5.104, 19.531], [8.338, 5.714, 24.787], [4.39, 3.074, 16.02], [1.3, 3.927, 21.111], [1.362, 6.668, 20.689], [1.289, 1.375, 20.715], [10.089, 8.117, 22.774], [6.59, 8.115, 22.77], [6.442, 7.799, 20.57], [10.09, 6.864, 24.359], [4.84, 5.712, 24.776], [6.569, 6.183, 19.198], [10.091, 2.867, 22.773], [8.341, 3.973, 21.07], [3.091, 6.859, 24.35], [3.09, 8.111, 22.766], [10.091, 1.61, 24.355], [6.592, 0.142, 22.963], [6.591, 1.608, 24.358], [2.993, 2.529, 20.595], [8.388, 1.491, 21.233], [8.341, 0.46, 24.781], [1.34, 9.525, 23.252], [3.09, 1.608, 24.359], [10.147, 7.776, 20.624], [3.027, 3.916, 19.164], [8.339, 8.156, 24.726], [3.121, 7.849, 20.616], [4.839, 8.153, 24.724], [8.342, 2.902, 24.728], [4.839, 4.271, 23.256], [6.591, 5.39, 22.965], [8.34, 4.277, 23.258], [0.261, 8.662, 15.51], [1.416, 3.076, 16.671], [4.827, 6.651, 20.979], [1.342, 8.154, 24.725], [4.841, 9.525, 23.252], [4.852, 9.233, 21.102], [6.46, 2.341, 20.792], [1.342, 5.713, 24.782], [8.464, 9.369, 20.861], [6.585, 2.863, 22.778], [3.063, 9.218, 19.106], [5.56, 8.786, 16.0], [5.156, 4.956, 17.534], [1.841, 10.41, 14.603], [2.264, 5.122, 15.23], [5.249, 1.001, 17.388], [5.503, 6.984, 16.87], [9.936, 10.01, 12.058], [8.043, 4.292, 17.58], [3.047, 1.632, 16.29], [6.907, 0.6, 19.525], [1.149, 5.951, 17.198], [7.125, 10.261, 15.942], [0.085, 8.754, 18.898], [9.876, 2.544, 16.923], [9.716, 0.853, 19.261], [3.663, 4.5, 13.547], [3.78, 6.382, 15.681], [8.824, 1.014, 12.98], [2.543, 2.873, 11.587], [9.927, 6.267, 19.093], [9.894, 7.6, 17.061], [5.999, 4.957, 13.083], [5.523, 8.72, 13.108], [4.871, 2.51, 12.628]]}, "structure_after_r2SCAN": {"cell_angstrom": [10.5, 10.5, 30.0], "elements": "O O Si O Si Si Si O O O O Si O O O O O O O Si O Si O Si O Si Si O O Si O Si O O O O O Si O O Si O Si Si O O Si O O O O Si Si O O O Si O Si O O O O O O O O Si O Si Si O Hf O O Hf O Hf O O Hf O Hf O O O O O Hf Hf O O Hf O O O O Hf O O Hf O O O O O O O Hf Hf O O O O Hf O Hf O Hf Hf O O Hf Hf Hf O O Hf O O Hf O Hf O O O O Hf O Hf O O O O O O O Ce O Ce O O Ce O O Ce O Ce O O O Ce O O Ce Ce O O", "tags": "011100011011011010010101011011011011110001000101111110110001100010011101221111111222212112211211212112111122122121222221122211212222211122112121111111111111111111111111", "positions_angstrom": [[1.367, 3.552, 9.244], [10.38, 3.02, 11.421], [7.046, 4.655, 9.669], [0.431, 7.624, 11.651], [2.68, 0.043, 7.448], [1.785, 3.06, 7.747], [7.221, 2.867, 6.132], [4.476, 6.277, 12.396], [7.914, 0.911, 11.106], [1.906, 1.447, 7.68], [9.74, 0.657, 15.087], [4.202, 7.818, 12.409], [5.672, 4.278, 8.836], [7.534, 1.724, 16.49], [7.44, 8.736, 11.533], [3.459, 10.0, 8.794], [2.254, 2.318, 14.138], [0.466, 3.497, 6.822], [2.461, 7.602, 8.774], [7.896, 4.781, 15.923], [6.526, 1.433, 5.731], [2.545, 9.8, 13.239], [8.234, 2.994, 7.484], [7.036, 10.108, 10.739], [9.153, 5.465, 6.755], [7.049, 8.179, 13.036], [8.128, 0.067, 19.923], [6.089, 9.77, 6.965], [5.552, 0.152, 11.236], [5.237, 0.828, 12.687], [8.081, 5.749, 9.073], [0.499, 9.186, 11.195], [8.143, 3.24, 12.784], [5.876, 3.805, 6.345], [9.31, 4.168, 15.457], [7.874, 9.086, 14.106], [6.44, 5.18, 11.056], [1.291, 3.645, 10.837], [10.291, 7.312, 8.068], [7.688, 7.738, 7.543], [4.943, 3.433, 7.656], [0.858, 0.077, 16.985], [8.811, 6.591, 7.875], [9.366, 3.856, 6.602], [3.839, 0.305, 6.301], [3.854, 8.349, 10.916], [5.399, 0.698, 6.697], [1.395, 5.208, 11.229], [9.403, 5.423, 11.815], [7.11, 6.61, 13.399], [2.948, 8.249, 13.364], [0.372, 6.083, 12.153], [8.963, 3.874, 11.541], [5.242, 8.067, 8.755], [8.135, 3.553, 10.178], [6.547, 4.18, 15.25], [3.756, 8.474, 9.326], [8.5, 3.417, 5.213], [6.584, 8.789, 8.132], [6.497, 0.814, 13.702], [0.786, 5.869, 13.707], [1.533, 9.385, 7.152], [3.312, 3.668, 7.445], [7.314, 9.8, 9.181], [8.211, 8.999, 17.065], [0.505, 9.265, 9.545], [5.182, 1.82, 7.888], [0.383, 10.068, 15.489], [3.874, 0.217, 13.352], [3.205, 2.915, 12.983], [1.046, 8.33, 8.331], [1.812, 9.97, 11.819], [8.065, 9.266, 23.089], [4.566, 0.201, 24.616], [2.726, 0.977, 18.699], [1.097, 10.15, 19.105], [8.055, 6.586, 20.734], [5.874, 2.931, 16.931], [9.956, 3.478, 18.881], [4.546, 3.613, 21.003], [9.898, 2.352, 20.556], [9.812, 5.134, 22.808], [1.06, 4.015, 23.093], [2.814, -0.122, 22.804], [2.813, 5.125, 22.798], [2.975, 6.213, 18.909], [9.814, -0.117, 22.796], [4.466, 1.108, 20.544], [1.164, 5.079, 18.962], [6.314, 6.601, 24.19], [1.062, 0.2, 24.617], [1.053, 8.99, 20.931], [4.546, 10.217, 18.996], [1.06, 2.642, 24.567], [7.736, 6.36, 16.229], [6.022, 3.182, 18.993], [4.559, 2.643, 24.571], [8.039, 4.961, 19.362], [2.812, 2.599, 22.611], [5.56, 8.418, 18.676], [4.488, 4.884, 19.371], [8.061, 5.454, 24.623], [4.142, 2.93, 15.89], [1.026, 3.685, 20.949], [1.096, 6.427, 20.548], [1.027, 1.143, 20.56], [9.813, 7.857, 22.61], [6.313, 7.855, 22.606], [6.18, 7.56, 20.436], [9.814, 6.604, 24.195], [4.564, 5.452, 24.612], [6.31, 5.958, 19.092], [9.814, 2.607, 22.609], [8.063, 3.717, 20.907], [2.814, 6.598, 24.186], [2.814, 7.851, 22.602], [9.815, 1.35, 24.191], [6.315, -0.118, 22.799], [6.314, 1.348, 24.194], [2.736, 2.3, 20.437], [8.113, 1.231, 21.084], [8.065, 0.2, 24.617], [1.063, 9.265, 23.088], [2.814, 1.348, 24.195], [9.891, 7.548, 20.46], [2.762, 3.691, 19.003], [8.063, 7.895, 24.563], [2.859, 7.613, 20.458], [4.563, 7.893, 24.56], [8.066, 2.642, 24.565], [4.563, 4.01, 23.092], [6.314, 5.13, 22.801], [8.064, 4.017, 23.095], [0.062, 8.52, 15.389], [1.194, 2.912, 16.564], [4.554, 6.414, 20.835], [1.066, 7.894, 24.561], [4.565, 9.264, 23.088], [4.584, 8.997, 20.942], [6.199, 2.111, 20.629], [1.066, 5.453, 24.618], [8.188, 9.125, 20.686], [6.308, 2.603, 22.614], [2.812, 8.994, 18.951], [5.303, 8.761, 15.951], [4.916, 4.787, 17.384], [1.737, 10.268, 14.587], [2.088, 4.993, 15.184], [4.989, 0.876, 17.255], [5.272, 6.891, 16.772], [9.876, 10.013, 11.999], [7.788, 4.118, 17.451], [2.835, 1.46, 16.214], [6.639, 0.37, 19.352], [0.926, 5.75, 17.071], [6.925, 10.11, 15.82], [-0.146, 8.525, 18.735], [9.647, 2.435, 16.786], [9.447, 0.628, 19.114], [3.532, 4.387, 13.56], [3.567, 6.367, 15.649], [8.775, 1.031, 12.942], [2.489, 2.83, 11.532], [9.664, 6.055, 18.928], [9.641, 7.402, 16.899], [5.878, 4.838, 12.993], [5.463, 8.592, 13.079], [4.755, 2.408, 12.618]]}, "run_times": ["melt and quench of 2 cells with the learned potential PET-MAD, 64 runs (168 atoms): 2,114 to 5,692 s each on 4 vCPUs (AMD EPYC, Intel Xeon).", "r²SCAN relaxation, 128 runs (168 atoms): 595 to 18,327 s each on 16 vCPUs (AMD EPYC, Intel Xeon).", "HSE06 single point, 4 runs (168 atoms): 548 to 1,435 s each on 16 vCPUs (AMD EPYC, Intel Xeon)."]}